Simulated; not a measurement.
{"series": "Core levels after adsorption of the compounds MMe3 on Si(100)-(2×1), with one OH and one H on each dimer, and every OH on the same side of the row", "what_changes": "the central atom M", "about": "These values are gathered from the members' own records, and the series may have further members that aren't given here. A pair of members is compared in the methods that have both. The methods disagree on it if two put it in opposite orders, each by more than any stated margin, and it's otherwise too close to tell if one is within that margin. Signs are counted likewise. A percentage is null where the mean size is within the margin. Agreement between methods doesn't show that they're right.", "quantities": [{"quantity": "shift of the named atom's line from the free molecule's, in eV", "methods_and_checks": ["Plane-wave PAW DFT in VASP 6.6.1, as the difference of total energies with and without a core hole, corrected on a surface for the hole's periodic images. Each functional takes the same structure, which r²SCAN+rVV10 in our DFT code relaxed, mostly from a learned potential's proposal. Each element's binding energies are tied to one measured line, so the functionals' agreement on their size shows little, and it's their changes between members that test them. The runs have a frozen core, and on our test molecules r²SCAN's 2p shifts of Al, Si, P and S were on average 6 to 7% larger than all-electron PySCF's, by up to 0.6 eV, and some metals' were off by as large a share or more. A small shift whose initial- and final-state parts nearly cancel can be off by a larger one. A member with unlike atoms of an element gives the sort that its note names. Unless the quantity names an element, that atom can be of another element from one member to the next, as the one that binds comes first. Outside metals each face has its own zero, its vacuum level, so a change of binding energy between faces includes that of their potentials, and spectra wouldn't show it as it stands. Members can differ in their site and coverage, and their own records have the known errors."], "members": [{"member": "BMe3", "note": "1s of B in BMe3, bonded to 3 C, and to O of the surface; counted from free BMe3's B bonded to 3 C; its sort is unchecked against measurements", "r²SCAN": -2.42, "HSE06": -2.46, "PBEsol": -2.47}, {"member": "AlMe3", "note": "2p3/2 of Al in AlMe3, bonded to 3 C, and to O of the surface; counted from free AlMe3's Al bonded to 3 C; its sort is unchecked against measurements", "r²SCAN": -2.55, "HSE06": -2.58, "PBEsol": -2.62}, {"member": "GaMe3", "note": "2p3/2 of Ga in GaMe3, bonded to 3 C, and to O of the surface; counted from free GaMe3's Ga bonded to 3 C; its sort is unchecked against measurements", "r²SCAN": -2.27, "HSE06": -2.27, "PBEsol": -2.32}, {"member": "InMe3", "note": "3d5/2 of In in InMe3, bonded to 3 C, and to O of the surface; counted from free InMe3's In bonded to 3 C; its sort is unchecked against measurements", "r²SCAN": -2.08, "HSE06": -2.08, "PBEsol": -2.12}], "agreement": {"margin": 0.1, "all methods": {"on_each_member's_sign": {"agree": 4, "disagree": 0}, "on_each_pair's_order": {"agree": 6, "disagree": 0}}, "HSE06 against r²SCAN": {"on_each_member's_sign": {"agree": 4, "disagree": 0}, "on_each_pair's_order": {"agree": 6, "disagree": 0}, "mean_difference": -0.0175, "mean_absolute_difference_as_percent_of_the_mean_size": 0.8, "mean_absolute_difference_in_changes_between_members_as_percent_of_their_mean_size": 9.6}, "PBEsol against r²SCAN": {"on_each_member's_sign": {"agree": 4, "disagree": 0}, "on_each_pair's_order": {"agree": 6, "disagree": 0}, "mean_difference": -0.0525, "mean_absolute_difference_as_percent_of_the_mean_size": 2.3, "mean_absolute_difference_in_changes_between_members_as_percent_of_their_mean_size": 5.8}}}, {"quantity": "C 1s binding energy from the clean face's vacuum level, in eV", "methods_and_checks": ["Plane-wave PAW DFT in VASP 6.6.1, as the difference of total energies with and without a core hole, corrected on a surface for the hole's periodic images. Each functional takes the same structure, which r²SCAN+rVV10 in our DFT code relaxed, mostly from a learned potential's proposal. Each element's binding energies are tied to one measured line, so the functionals' agreement on their size shows little, and it's their changes between members that test them. The runs have a frozen core, and on our test molecules r²SCAN's 2p shifts of Al, Si, P and S were on average 6 to 7% larger than all-electron PySCF's, by up to 0.6 eV, and some metals' were off by as large a share or more. A small shift whose initial- and final-state parts nearly cancel can be off by a larger one. A member with unlike atoms of an element gives the sort that its note names. Unless the quantity names an element, that atom can be of another element from one member to the next, as the one that binds comes first. Outside metals each face has its own zero, its vacuum level, so a change of binding energy between faces includes that of their potentials, and spectra wouldn't show it as it stands. Members can differ in their site and coverage, and their own records have the known errors."], "members": [{"member": "BMe3", "note": "1s of C in BMe3, bonded to 3 H and B; its sort is unchecked against measurements", "r²SCAN": 287.55, "HSE06": 287.58, "PBEsol": 287.57}, {"member": "AlMe3", "note": "1s of C in AlMe3, bonded to 3 H and Al; its sort is unchecked against measurements", "r²SCAN": 287.17, "HSE06": 287.2, "PBEsol": 287.23}, {"member": "GaMe3", "note": "1s of C in GaMe3, bonded to 3 H and Ga; its sort is unchecked against measurements", "r²SCAN": 287.61, "HSE06": 287.63, "PBEsol": 287.66}, {"member": "InMe3", "note": "1s of C in InMe3, bonded to 3 H and In; its sort is unchecked against measurements", "r²SCAN": 287.5, "HSE06": 287.55, "PBEsol": 287.58}], "agreement": {"margin": 0.1, "all methods": {"on_each_member's_sign": {"agree": 4, "disagree": 0}, "on_each_pair's_order": {"agree": 3, "disagree": 0, "too_close_to_tell": 3}}, "HSE06 against r²SCAN": {"on_each_member's_sign": {"agree": 4, "disagree": 0}, "on_each_pair's_order": {"agree": 3, "disagree": 0, "too_close_to_tell": 3}, "mean_difference": 0.0325, "mean_absolute_difference_as_percent_of_the_mean_size": 0.0, "mean_absolute_difference_in_changes_between_members_as_percent_of_their_mean_size": 6.6}, "PBEsol against r²SCAN": {"on_each_member's_sign": {"agree": 4, "disagree": 0}, "on_each_pair's_order": {"agree": 3, "disagree": 0, "too_close_to_tell": 3}, "mean_difference": 0.0525, "mean_absolute_difference_as_percent_of_the_mean_size": 0.0, "mean_absolute_difference_in_changes_between_members_as_percent_of_their_mean_size": 13.9}}}]}